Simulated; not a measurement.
{"formula": "ZnIn2S4", "space_group": "P-3m1", "property": "infrared spectrum", "method": {"name": "r²SCAN+rVV10, from the harmonic vibrations at Γ and the Born charges, with the response to a field in r²SCAN", "program": "dft", "known_error": "In our tests of r²SCAN on 200 measured infrared and Raman lines of 41 crystals, half of the frequencies were within 1.6% and nine in ten within 7%, soft ones worst, but no intensity was compared with a measurement."}, "notes": ["By symmetry, the optical modes are 7A1g + 7Eg, seen in Raman spectra alone; and 6A2u + 6Eu, seen in infrared spectra alone.", "Only a few kinds of bond are examined in naming a mode's motion, so it may also stretch others.", "The lines are at their harmonic, transverse frequencies. Stability away from Γ wasn't calculated. Intensities are areas, averaged over directions and for a mole of the formula as it's written. A relative one has the largest as 100, and is null where symmetry forbids the line. Brackets give the direction of the field that is absorbed. Only the main shares of the kinetic energy are given."], "caution": "Some of these results are doubtful; see the notes after them.", "structure": {"cell": {"a": 3.883, "c": 24.777}, "sites": [["Zn", "2d", "1/3", "2/3", 0.0421], ["In", "2c", 0, 0, 0.2316], ["In", "2d", "1/3", "2/3", 0.6068], ["S", "2d", "1/3", "2/3", 0.1836], ["S", "2d", "1/3", "2/3", 0.4388], ["S", "2d", "1/3", "2/3", 0.703], ["S", "2d", "1/3", "2/3", 0.9384]], "relaxed_in": "r²SCAN+rVV10", "starting_structure": "a calculated one from the Materials Project"}, "values": {"infrared_active_lines": 12, "strongest_line_cm-1": 246, "its_intensity_km_per_mol": 676, "total_intensity_km_per_mol": 2086, "highest_polar_longitudinal_frequency_cm-1": 397, "lines": [{"frequency_cm-1": 17, "symmetry": "Eu (⊥ c)", "relative_intensity": 0, "raman_active": false, "kinetic_energy": "In 48%, Zn 27%, S 25%"}, {"frequency_cm-1": 17, "symmetry": "Eg", "relative_intensity": null, "raman_active": true, "kinetic_energy": "In 69%, S 31%"}, {"frequency_cm-1": 27, "symmetry": "Eu (⊥ c)", "relative_intensity": 0, "raman_active": false, "kinetic_energy": "In 46%, S 28%, Zn 25%"}, {"frequency_cm-1": 28, "symmetry": "Eg", "relative_intensity": null, "raman_active": true, "kinetic_energy": "In 80%, S 20%"}, {"frequency_cm-1": 32, "symmetry": "A1g", "relative_intensity": null, "raman_active": true, "kinetic_energy": "In 72%, S 28%"}, {"frequency_cm-1": 40, "symmetry": "A2u (∥ c)", "relative_intensity": 0, "raman_active": false, "kinetic_energy": "Zn 54%, S 29%, In 17%"}, {"frequency_cm-1": 77, "symmetry": "Eg", "relative_intensity": null, "raman_active": true, "kinetic_energy": "Zn 70%, S 30%"}, {"frequency_cm-1": 97, "symmetry": "A1g", "relative_intensity": null, "raman_active": true, "kinetic_energy": "Zn 100%"}, {"frequency_cm-1": 125, "symmetry": "A2u (∥ c)", "relative_intensity": 1, "raman_active": false, "kinetic_energy": "In 73%, S 27%"}, {"frequency_cm-1": 129, "symmetry": "A1g", "relative_intensity": null, "raman_active": true, "kinetic_energy": "In 75%, S 25%"}, {"frequency_cm-1": 132, "symmetry": "Eg", "relative_intensity": null, "raman_active": true, "kinetic_energy": "S 90%", "motion": "stretches In–S"}, {"frequency_cm-1": 132, "symmetry": "Eu (⊥ c)", "relative_intensity": 36, "raman_active": false, "kinetic_energy": "S 90%", "motion": "stretches In–S"}, {"frequency_cm-1": 215, "symmetry": "A2u (∥ c)", "relative_intensity": 35, "raman_active": false, "kinetic_energy": "S 70%, Zn 28%", "motion": "stretches Zn–S"}, {"frequency_cm-1": 229, "symmetry": "A1g", "relative_intensity": null, "raman_active": true, "kinetic_energy": "S 99%", "motion": "stretches Zn–S"}, {"frequency_cm-1": 246, "symmetry": "Eu (⊥ c)", "relative_intensity": 100, "raman_active": false, "kinetic_energy": "S 79%, In 21%", "motion": "stretches In–S"}, {"frequency_cm-1": 246, "symmetry": "Eg", "relative_intensity": null, "raman_active": true, "kinetic_energy": "S 79%, In 21%", "motion": "stretches In–S"}, {"frequency_cm-1": 259, "symmetry": "Eu (⊥ c)", "relative_intensity": 58, "raman_active": false, "kinetic_energy": "S 80%, In 20%", "motion": "stretches In–S"}, {"frequency_cm-1": 261, "symmetry": "Eg", "relative_intensity": null, "raman_active": true, "kinetic_energy": "S 81%, In 19%", "motion": "stretches In–S"}, {"frequency_cm-1": 271, "symmetry": "A2u (∥ c)", "relative_intensity": 2, "raman_active": false, "kinetic_energy": "S 80%, In 19%"}, {"frequency_cm-1": 279, "symmetry": "A1g", "relative_intensity": null, "raman_active": true, "kinetic_energy": "S 83%, In 17%", "motion": "stretches In–S"}, {"frequency_cm-1": 283, "symmetry": "A2u (∥ c)", "relative_intensity": 2, "raman_active": false, "kinetic_energy": "S 79%, In 20%", "motion": "stretches In–S"}, {"frequency_cm-1": 285, "symmetry": "A1g", "relative_intensity": null, "raman_active": true, "kinetic_energy": "S 80%, In 20%", "motion": "stretches In–S"}, {"frequency_cm-1": 315, "symmetry": "Eu (⊥ c)", "relative_intensity": 55, "raman_active": false, "kinetic_energy": "S 68%, Zn 32%", "motion": "stretches Zn–S"}, {"frequency_cm-1": 325, "symmetry": "Eg", "relative_intensity": null, "raman_active": true, "kinetic_energy": "S 70%, Zn 30%", "motion": "stretches Zn–S"}, {"frequency_cm-1": 388, "symmetry": "A2u (∥ c)", "relative_intensity": 18, "raman_active": false, "kinetic_energy": "S 85%", "motion": "stretches In–S"}, {"frequency_cm-1": 397, "symmetry": "A1g", "relative_intensity": null, "raman_active": true, "kinetic_energy": "S 84%, In 16%", "motion": "stretches In–S"}]}, "ground_state": {"method": "r²SCAN+rVV10", "program": "dft", "energy_above_hull_meV_per_atom": 83, "magnetic_order": "none"}, "notes_on_the_results": {"notes": ["The Born charges, as means over directions and each element's atoms, are 1.97 for Zn, 2.90 for In and −1.94 for S. A line's dipole needn't follow from the mean Born charges, since their principal values run from 1.86 to 3.85 for In and from −2.42 to −0.86 for S.", "The lowest vibration at Γ, at 17 cm⁻¹, is too near zero to tell whether the crystal would distort.", "The remaining notes are on the crystal's structure and ground state.", "The crystal's relaxation moved far from the starting structure.", "The crystal lies 83 meV per atom above another structure of this formula, one from the Materials Project in space group Fd-3m.", "At its size, the gap in r²SCAN+rVV10 is typically 20 to 40% too narrow, by our tests, and can be under half the real one."]}, "run_times": {"this_property": ["r²SCAN+rVV10 finite-difference Γ-point phonons with their ground state (14 atoms, 144 k-points): 2.1 min on 16 vCPUs (Intel Xeon).", "r²SCAN DFPT permittivity and Born charges with their ground state (14 atoms, 144 k-points, 441-point k-mesh for the density and further k-points of its own for the field's response): 1.8 min on 16 vCPUs (AMD EPYC).", "Together these used 62 vCPU-minutes."]}}